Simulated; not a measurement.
{"step": "Ni(dmap)2* → Ni(CH3N(CH3)CH2C(CH3)O)(dmap)* + H*", "abbreviations": {"dmap": "1-dimethylamino-2-propoxide, C5H12NO"}, "face": "NiSi₂(111)", "about": "Part of a network of reactions for the thermal atomic layer deposition of NiSi2 on itself. The slab was cut from the crystal at rev-vdW-DF2's lattice (a = 5.437 Å), and is 10.9 Å thick, with its lowest 50% of atoms held and Si outermost. In rev-vdW-DF2 it had the lowest surface energy of 18 endings of 9 low-index faces that aren't polar, each in its smallest cell, at chemical potentials midway between those of the film's equilibria with its two neighbouring solids. In rev-vdW-DF2's tests of this slab with Cl, CO and an adatom, a finer k-mesh than the energies' moved an energy of adsorption by up to 0.02 eV (2.5%), a wider cell (where the site was the same) by 0.009 eV (1.1%), and more held layers by 0.01 eV (1.2%), where the percentages are of those energies' mean size.", "method": "Plane-wave PAW DFT in our DFT code. rev-vdW-DF2 made the structures and vibrations, from starts that learned potentials proposed, and r²SCAN+rVV10, optB88-vdW and RPBE are single points on those structures. optB88-vdW is close kin to rev-vdW-DF2, so their agreement shows little, and RPBE has no dispersion, so it binds large fragments too weakly. A star marks what is adsorbed. Each fragment is alone in its cell on a clean face, where a film that grows is crowded and rough. Energies are electronic, with no zero-point energy unless they say so. The slab is Ni48Si96, with its lowest 72 atoms held, in a cell of 1.54 nm² by 30 Å, with a dipole correction. Its k-mesh is 2×2 shifted for structures and 2×2 shifted for energies, which are extrapolated from a Gaussian smearing of 0.2 eV. Each energy had a search for lower electronic states. rev-vdW-DF2's also tested for a magnet, and the other methods have spin only where it found one. Wavenumbers are with the slab held still, so by the reduced mass the stretch of a bond to one of its atoms is too low, by up to about half where that atom is much the lighter. Reactants and products are each at their lowest found, and apart, from runs that aren't among those timed here. For a metal complex that any cycle doses, a whole silane, H2, O2, O3 and N2O, that is only among the forms in which it lands from the gas. Free molecules and solids were relaxed in rev-vdW-DF2 too, in cells and meshes of their own, and each method has one cutoff for them and the slab. Atoms count as bonded within 1.22 times the sum of their covalent radii plus 0.1 Å, and hollows of different stacking aren't told apart.", "search": "The learned potential PET-MAD began 18 scans and 40 guesses with the bonds half made, and refined the lowest, which it also tried at 24 other places. Another learned potential climbed from 32 copies of the lowest tops. DFT tried 2 of the lowest paths, and a lower one may exist. Moves between sites and conformers are taken to be faster than the step. One calculator jumped between all these structures, which is the likely cause of any warning on its trajectory's energy.", "known_errors": ["Against 15 barriers of small molecules on Ru, Rh, Ir and NiAl, derived from measurements (three are those of functionals that match molecular beams, one of them RPBE), the mean absolute error was 0.41 eV (46% of the mean size) in rev-vdW-DF2, 0.50 (55%) in r²SCAN+rVV10, 0.35 (39%) in optB88-vdW and 0.16 (18%) in RPBE. On average rev-vdW-DF2 put the 7 from the gas 0.56 eV (77%) too low, the 5 splittings on the surface 0.29 eV (31%) too low and the 3 recombinations 0.28 eV (22%) too high. In rev-vdW-DF2, 29 differences between them of over 0.2 eV (0.87 on average) were 58% off, and 86% had the right sign. So rev-vdW-DF2 missed our pass mark (0.2 eV and 25%, with differences under 50% off and 85% right in sign). RPBE met it. Trends between faces are barely tested. No measured case had a halogen, a precursor or a large ligand, or was on Mo or a silicide.", "In all 26 whole reactions that were checked against tabulated enthalpies (of metal halides, carbonyls and RuO₄), all four methods put the way from the gaseous precursor to the film too far uphill, by a mean 1.6 to 1.9 eV a molecule (47% to 57% of the mean size). Their spread doesn't show this error, and how it's shared among the steps is unknown.", "A random 162 steps were searched again on PET-MAD alone, about three times as hard and from another seed. In rev-vdW-DF2 its top was over 0.1 eV lower (about 14% of a typical barrier) in 24, and that much higher in 11. Only 10 of the lower ones were converged saddles that lead to the products, and those were at most 0.5 eV lower.", "As a test of the program alone, VASP made r²SCAN+rVV10 single points on the same structures for 1099 steps of smaller fragments without spin. Its barriers differed from our DFT code's by a mean 0.004 eV (0.6% of their mean size), and by at most 0.03."], "outcome": "On the lowest proposed path DFT couldn't converge this step's saddle, so the barrier is only an estimate, which may be too high or too low. The top is no stationary point: DFT relaxed it with its reacting coordinates held where PET-MAD's path was highest, and with springs on any other bond within the adsorbate that was about to part. ", "reaction_energy_eV": {"rev-vdW-DF2": -1.56, "r²SCAN+rVV10": -1.64, "optB88-vdW": -1.55, "RPBE": -0.99, "range": "0.65 eV, 45% of their mean size (0.09 eV without RPBE)", "signs": "agree"}, "in_rev-vdW-DF2": {"apart": {"Ni(dmap)2*": "O to 1 Si", "Ni(CH3N(CH3)CH2C(CH3)O)(dmap)*": "Ni to 1 Ni and 2 Si; O to 1 Si; C to 1 Si; N to 1 Si", "H*": "H to 1 Si"}, "at_the_top": {"bonds_to_the_slab_Å": {"H7–Si(s)": [1.55], "O27–Si(s)": [1.73]}, "own_bonds_Å": {"C2–C6": 1.5, "Ni1–O8": 1.92, "C6–O8": 1.26, "C6–C9": 1.51, "Ni1–N12": 2.14, "C9–N12": 1.49, "N12–C13": 1.47, "N12–C17": 1.48, "C21–C25": 1.52, "Ni1–O27": 2.07, "C25–O27": 1.45, "C25–C28": 1.52, "Ni1–N31": 2.07, "C28–N31": 1.5, "N31–C32": 1.48, "N31–C36": 1.48}, "bader_charge_e": -0.72, "bader_charges_e": {"Ni1": 0.72, "C2": 0.0, "C6": 0.81, "O8": -1.11, "C9": 0.28, "N12": -0.93, "C13": 0.32, "C17": 0.29, "C21": 0.02, "C25": 0.45, "O27": -1.3, "C28": 0.27, "N31": -0.93, "C32": 0.3, "C36": 0.31}, "work_function_eV": {"clean": 4.74, "with_it": 2.92}, "moment_of_the_cell_μB": 1.04, "largest_move_of_a_slab_atom_Å": 0.1}}, "notes": ["Ni(dmap)2* is taken as it lands from the gas, with no full bond from its Ni to the slab. A form with one may be much lower, and may be the one in which it lands on another face.", "Whatever has over nine atoms other than H is in a wider cell than the rest. Each energy is taken against its own cell's clean slab."], "run_times": ["a search for a fragment's poses with the learned potential PET-MAD (183 atoms): 2,179 s on 16 vCPUs (Intel Xeon).", "a search for a step's saddles with the learned potential PET-MAD (183 atoms): 4,456 s on 16 vCPUs (AMD EPYC).", "rev-vdW-DF2 search for a saddle and its ends in our DFT code, with the learned potential PET-MAD choosing the steps, 2 runs (183 atoms): 5,154 to 8,073 s each on 16 vCPUs (AMD EPYC, Intel Xeon).", "rev-vdW-DF2 relaxation of a slab in our DFT code (144 atoms): 56 s on 16 vCPUs (AMD EPYC).", "rev-vdW-DF2 single point on a slab in our DFT code, with a search for lower electronic states, 3 runs (144 to 183 atoms): 43 to 746 s each on 16 vCPUs (AMD EPYC, Intel Xeon).", "r²SCAN+rVV10 single point on a slab in our DFT code, with a search for lower electronic states, 2 runs (144 to 183 atoms): 229 to 706 s each on 16 vCPUs (AMD EPYC, Intel Xeon).", "optB88-vdW single point on a slab in our DFT code, with a search for lower electronic states, 2 runs (144 to 183 atoms): 49 to 411 s each on 16 vCPUs (AMD EPYC).", "RPBE single point on a slab in our DFT code, with a search for lower electronic states, 2 runs (144 to 183 atoms): 35 to 296 s each on 16 vCPUs (AMD EPYC).", "searches for saddles and their ends with a learned potential, and not DFT (183 atoms): 42 s on one shared H100.", "rev-vdW-DF2 force constants of an adsorbate by finite differences in our DFT code, 7 runs (183 atoms): 1,723 to 3,001 s each on 16 vCPUs (AMD EPYC, Intel Xeon)."]}